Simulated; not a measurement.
{"formula": "Sr2GdIrO6", "space_group": "P2_1/c", "property": "Bader charges", "method": {"name": "r²SCAN, with Bader's analysis of the density", "program": "our DFT code", "known_error": "In our tests on over 100 crystals, our DFT code's and VASP's mean charges of an element differed by 0.01 e in the median, and by about 0.3 e at most, in perchlorates, where our DFT code's match a calculation with all the electrons."}, "notes": ["A Bader charge is not an oxidation state: in a salt it's usually smaller, and in an alloy it also counts how the atoms share the space.", "Our own script averages the atoms' charges, and gives any maximum of the density on a bond between two like atoms of a non-metal or metalloid to those atoms.", "Electrons between the atoms, as in an electride, count as an atom's unless the density has a maximum there.", "The values leave out spin–orbit coupling.", "The remaining notes are on the crystal's structure and ground state.", "Without a U, r²SCAN can turn an insulating oxide or halide with moments into a metal.", "The magnetic orders were compared without spin–orbit coupling, which is strong on Ir, and can change which is lowest.", "r²SCAN can give a metal moments that are too large, or that the real one lacks, and can choose the wrong order."], "caution": "The crystal's structure or ground state is in some doubt; see the notes after the results.", "structure": {"cell": {"a": 5.803, "b": 5.85, "c": 10.025, "beta": 124.82}, "sites": [["Sr", "4e", 0.2601, 0.0374, 0.7515], ["Gd", "2a", 0, 0, 0], ["Ir", "2d", 0.5, 0, 0.5], ["O", "4e", 0.193, 0.0176, 0.2677], ["O", "4e", 0.2686, 0.6962, 0.0381], ["O", "4e", 0.3471, 0.2284, 0.0407]], "relaxed_in": "r²SCAN", "starting_structure": "a guess, made by putting other elements into another crystal's structure, and relaxing or resizing it with learned potentials"}, "values": {"mean_charges_e": {"Sr": 1.62, "Gd": 2.08, "Ir": 2.05, "O": -1.23}, "mean_basin_volumes_Å3": {"Sr": 16.6, "Gd": 13.8, "Ir": 11.2, "O": 13.6}}, "ground_state": {"method": "r²SCAN", "program": "our DFT code", "energy_above_hull_meV_per_atom": 0, "magnetic_order": "ferrimagnetic"}, "notes_on_the_results": {"notes": ["The remaining notes are on the crystal's structure and ground state.", "Spin–orbit coupling takes the ground state's density of states at the Fermi level from 0.31 to 0.23 per eV per atom.", "By the formula's charges, its Ir has four 5d electrons, and in an octahedron spin–orbit coupling usually leaves such an ion with no moment (J = 0). So the real crystal may well have no moments on Ir, and no order of them. In our tests K₂OsBr₆ and Ba₂YIrO₆ kept their moments even with the coupling, though both are really non-magnetic (Warzanowski et al., doi:10.1103/PhysRevB.108.125120, 2023; and Hammerath et al., arXiv:1707.06027, 2017)."]}, "run_times": {"this_property": ["Our DFT code, r²SCAN single point with Bader charges (20 atoms, 336 k-points, spin-polarised): 3.1 min on 16 vCPUs (Intel Xeon)."]}}